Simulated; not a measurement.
{"formula": "Cs2AgBiBr6", "space_group": "Fm-3m", "property": "the gap in a hybrid whose exact exchange follows the crystal's screening at every distance", "method": {"name": "a range-separated dielectric-dependent hybrid, starting from the crystal as relaxed in r²SCAN+rVV10", "program": "dft", "run_in": "DD-RSH-CAM with spin–orbit coupling", "in_general": "DD-RSH-CAM (Chen et al., 2018, Phys. Rev. Materials 2, 073803) has full exact exchange at short range, and at long range a share 1/ε∞, by r²SCAN. Elements beyond Ni bring spin–orbit coupling, except beside some lanthanides. Zero-point motion is omitted. On 37 semiconductors without O or Cu, at measured cells, its mean error was 0.16 eV, and plain HSE06's 0.22. Many oxides' gaps are 0.5 to 1 eV too wide. The DFT code gives the permittivity, the screening and the levels. Our own scripts fit the range, and find the band edges, taking levels between the k-mesh's points from a like hybrid of shorter range."}, "notes": ["The share at long range is the inverse of the electronic permittivity, which by perturbation theory in r²SCAN is 4.60."], "structure": {"cell": {"a": 11.236}, "sites": [["Cs", "8c", 0.25, 0.25, 0.25], ["Ag", "4a", 0, 0, 0], ["Bi", "4b", 0.5, 0.5, 0.5], ["Br", "24e", 0.2472, 0, 0]], "relaxed_in": "r²SCAN+rVV10", "starting_structure": "a calculated one from the Materials Project"}, "values": {"band_gap_by_DD-RSH-CAM_in_eV": 2.71, "excess_of_the_least_direct_gap_over_the_band_gap_by_DD-RSH-CAM_in_eV": 0.64, "electronic_permittivity_by_r²SCAN": 4.6, "inverse_range_of_the_screening_in_Å⁻¹": 1.12}, "notes_on_the_results": {"notes": ["The DFT code calculated the crystal as relaxed in r²SCAN+rVV10, with no atom moved, and made its orbitals self-consistent in the dielectric-dependent hybrid DD-RSH-CAM. Here its share of exact exchange falls from 100% at short range to 21.7% at long range, and the rest is PBE's. The share is half way down when two electrons are 0.43 Å apart.", "The inverse range, μ = 1.12 Å⁻¹, is fitted to the screening, as calculated at 1458 wavevectors in the random-phase approximation on r²SCAN's bands.", "Band gap in DD-RSH-CAM, with spin–orbit coupling: 2.71 eV, indirect, from X to L. The least direct gap is 3.35 eV, at X. Without the coupling the band gap is 3.06 eV."]}, "run_times": {"this_calculation": ["r²SCAN DFPT permittivity and Born charges with their ground state (10 atoms, 4×4×4 k-mesh, 4×4×4 k-mesh for the field's response in a reduced basis): 59 s on 16 vCPUs (Intel Xeon).", "RPA@r²SCAN dielectric matrix at one q-point with its ground state (10 atoms, 1 k-point, 1,479 empty bands, 150 eV screening cutoff): 53 s on 16 vCPUs (Intel Xeon).", "DD-RSH-CAM single point (10 atoms, 3×3×3 k-mesh): 20 s on 16 vCPUs (Intel Xeon).", "DD-RSH-CAM's screened stand-in single point with band energies (10 atoms, 3×3×3 k-mesh, bands at 4 k-points): 34 s on 16 vCPUs (AMD EPYC).", "r²SCAN+SOC single point with band energies (10 atoms, 16 k-points, with a search for the band edges over many further k-points): 72 s on 16 vCPUs (Intel Xeon).", "DD-RSH-CAM+SOC single point (10 atoms, 3×3×3 k-mesh): 4.4 min on 16 vCPUs (Intel Xeon).", "DD-RSH-CAM's screened stand-in+SOC single point with band energies (10 atoms, 3×3×3 k-mesh, bands at 3 k-points): 3.0 min on 16 vCPUs (Intel Xeon).", "Together these used 3.0 vCPU-hours."]}}